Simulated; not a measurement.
{"formula": "ScGe", "space_group": "Cmcm", "property": "dilute substitutional solute", "of": {"solute": "B", "on_the_site_of": "Ge"}, "method": {"name": "r²SCAN supercell, relaxed in a fixed cell and corrected for its strain", "program": "dft", "known_error": "In pure non-magnetic metals, plain r²SCAN missed 22 measured heats of solution by 0.13 eV on average and up to 0.5, 32 changes of volume by 0.6 Å³ and up to 3.8, with transition metals' the worst, and 18 bindings with a vacancy by 0.07 eV and up to 0.2, and all three heats at saturation were 0.3 to 0.7 eV too high; no compound was checked."}, "notes": ["One atom of B took the place of one of Ge in a supercell of 48 atoms that repeats every 10.1 Å, and the atoms were relaxed in the fixed cell."], "values": {"replaces": "Ge", "heat_of_solution_from_its_element_eV": 0.68, "chemical_potential_of_the_replaced_atom_for_that_heat_from_its_element_eV": -0.61, "heat_of_solution_at_saturation_eV": 1.44, "change_of_volume_Å3_per_solute_atom": -11.5}, "structure": {"cell": {"a": 4.013, "b": 10.085, "c": 3.768}, "sites": [["Sc", "4c", 0, 0.1364, 0.25], ["Ge", "4c", 0, 0.4102, 0.25]], "relaxed_in": "r²SCAN", "starting_structure": "a calculated one from the Materials Project"}, "ground_state": {"method": "r²SCAN", "program": "dft", "energy_above_hull_meV_per_atom": 0, "magnetic_order": "none"}, "notes_on_the_results": {"notes": ["Its heat of solution on Ge is 0.68 eV, counted from α-rhombohedral B (space group R-3m). That is for the growth of the host that favours the solute most, with a chemical potential, counted from the element at 0 K, of −0.61 eV for Ge, in equilibrium with solid Sc₅Ge₄ from the Materials Project. At saturation the heat on Ge is 1.44 eV, with chemical potentials, counted from the elements at 0 K, of −0.76 eV for B and −0.61 eV for Ge, in equilibrium with solid ScB₂ from the Materials Project and solid Sc₅Ge₄ from the Materials Project. The higher the heat at saturation, the less dissolves there. The other elements' sites weren't calculated, and may be cheaper.", "Relaxing moves the nearest atoms: 2 Ge by 0.18 Å inwards; 7 Sc by between 0.14 Å inwards and 0.02 Å outwards. The B ends 0.26 Å off the site, and as nearest neighbours has 2 Ge at 2.26 Å and 7 Sc at 2.71 to 2.89 Å. By the cell's stress and the host's bulk modulus, each atom of B would shrink the crystal by 11.5 Å³, or 61% of a mean atom's volume. For the fixed cell's strain, 0.03 eV has been taken off its energy there. For a large misfit, larger cells changed the heats by up to 0.2 eV in our three tests, and may change them by more. This state has no moments, and no run started with one on the solute.", "No site between the atoms was calculated, and B usually prefers one in a metal. The cell was relaxed again after the B had been pushed 0.3 Å off its place, so that no symmetry could hold it. That gained no more than 0.02 eV. A lower form may still have been missed. Zero-point motion and the entropy of vibrations are left out."]}, "run_times": {"this_property": ["Choice of a supercell: 2 s on 16 vCPUs (Intel Xeon).", "r²SCAN single point (4 atoms, 1,920 k-points): 49 s on 4 vCPUs (Intel Xeon Platinum 8488C).", "r²SCAN single point, 4 runs: from 19 s (4 atoms, 1,920 k-points) to 3.6 min (48 atoms, 3×3×3 k-mesh, spin-polarised) on 16 vCPUs (AMD EPYC), summing to 5.3 min.", "r²SCAN relaxation in a fixed cell, 3 runs (48 atoms, 3×3×3 k-mesh): from 46 s (4 steps) to 79 s (5 steps) on 16 vCPUs (AMD EPYC), summing to 3.0 min.", "Together these used 2.3 vCPU-hours.", "Its runs, timed or not, include those on the perfect crystal, but not any shared ones behind its elements' energies and its competing phases."]}}